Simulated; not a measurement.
{"formula": "C8H10F3N3O3", "space_group": "P-1", "property": "electric field gradients and quadrupole couplings", "method": {"name": "r²SCAN+rVV10", "program": "dft", "known_error": "In our tests on 74 crystals, 83 quadrupole couplings of various elements lay typically 10% from the measured ones, and within 25% four times in five, though small ones can be far off."}, "notes": ["The gradients are for atoms at rest. Vzz is the tensor's principal value of largest size. A coupling is the size of eQVzz/h, for the isotope's tabulated quadrupole moment Q (Stone, IAEA, INDC(NDS)-0833, 2021). A site's number counts its element's sites in the structure's order.", "Our tests had no ²H, and no ¹⁴N in a molecule. Where water or a CH₃, NH₃ or NH₄ group turns, a measured coupling is an average, and can be far smaller.", "The remaining notes are on the crystal's structure and ground state.", "In a crystal of molecules, the gap in r²SCAN+rVV10 was typically 35 to 45% narrower than by G₀W₀ in our tests."], "caution": "Some of these results are doubtful; see the notes after them.", "structure": {"cell": {"a": 4.751, "b": 10.64, "c": 10.865, "alpha": 107.39, "beta": 96.93, "gamma": 98.84}, "sites": [["C", "2i", -0.0074, 0.0801, 0.3252], ["C", "2i", 0.0854, 0.6908, 0.9213], ["C", "2i", 0.1221, 0.5416, 0.7149], ["C", "2i", 0.1438, 0.4006, 0.0724], ["C", "2i", 0.2041, 0.8237, 0.0222], ["C", "2i", 0.2204, 0.1906, 0.3058], ["C", "2i", 0.2285, 0.5212, 0.1792], ["C", "2i", 0.4511, 0.2687, 0.7155], ["H", "2i", 0.1126, 0.832, 0.1106], ["H", "2i", 0.1522, 0.9038, 0.9852], ["H", "2i", 0.1917, 0.4293, 0.5403], ["H", "2i", 0.256, 0.3827, -0.0101], ["H", "2i", 0.2505, 0.2199, 0.7342], ["H", "2i", 0.3923, 0.7294, 0.8079], ["H", "2i", 0.388, 0.7945, 0.2894], ["H", "2i", 0.4291, 0.588, 0.6095], ["H", "2i", 0.4394, 0.8403, 0.0463], ["H", "2i", 0.4153, 0.2918, 0.6247], ["O", "2i", 0.278, 0.3001, 0.3969], ["O", "2i", 0.3236, 0.1571, 0.2037], ["O", "2i", 0.4537, 0.6091, 0.1738], ["N", "2i", 0.0993, 0.5508, 0.2818], ["N", "2i", 0.2155, 0.6607, 0.8144], ["N", "2i", 0.2567, 0.5185, 0.6139], ["F", "2i", 0.1748, 0.87, 0.5896], ["F", "2i", 0.1281, 0.996, 0.371], ["F", "2i", 0.1828, 0.9952, 0.7883]], "relaxed_in": "r²SCAN+rVV10", "starting_structure": "a measured one from the Crystallography Open Database"}, "values": {"sites": {"C1": {"Vzz_1e21_V_per_m2": -4.49, "asymmetry": 0.05}, "C2": {"Vzz_1e21_V_per_m2": -3.63, "asymmetry": 0.92}, "C3": {"Vzz_1e21_V_per_m2": 2.32, "asymmetry": 0.79}, "C4": {"Vzz_1e21_V_per_m2": -0.74, "asymmetry": 0.9}, "C5": {"Vzz_1e21_V_per_m2": 1.2, "asymmetry": 0.13}, "C6": {"Vzz_1e21_V_per_m2": 3.15, "asymmetry": 0.12}, "C7": {"Vzz_1e21_V_per_m2": -3.25, "asymmetry": 0.69}, "C8": {"Vzz_1e21_V_per_m2": 5.36, "asymmetry": 0.08}, "H1": {"Vzz_1e21_V_per_m2": 2.87, "asymmetry": 0.04, "isotope": "2H", "quadrupole_coupling_size_MHz": 0.198, "highest_NQR_line_MHz": 0.151}, "H2": {"Vzz_1e21_V_per_m2": 2.75, "asymmetry": 0.03, "isotope": "2H", "quadrupole_coupling_size_MHz": 0.19, "highest_NQR_line_MHz": 0.144}, "H3": {"Vzz_1e21_V_per_m2": 3.24, "asymmetry": 0.15, "isotope": "2H", "quadrupole_coupling_size_MHz": 0.224, "highest_NQR_line_MHz": 0.176}, "H4": {"Vzz_1e21_V_per_m2": 2.87, "asymmetry": 0.1, "isotope": "2H", "quadrupole_coupling_size_MHz": 0.198, "highest_NQR_line_MHz": 0.154}, "H5": {"Vzz_1e21_V_per_m2": 2.83, "asymmetry": 0.1, "isotope": "2H", "quadrupole_coupling_size_MHz": 0.195, "highest_NQR_line_MHz": 0.152}, "H6": {"Vzz_1e21_V_per_m2": 2.12, "asymmetry": 0.26, "isotope": "2H", "quadrupole_coupling_size_MHz": 0.146, "highest_NQR_line_MHz": 0.119}, "H7": {"Vzz_1e21_V_per_m2": 2.76, "asymmetry": 0.1, "isotope": "2H", "quadrupole_coupling_size_MHz": 0.191, "highest_NQR_line_MHz": 0.148}, "H8": {"Vzz_1e21_V_per_m2": 2.59, "asymmetry": 0.24, "isotope": "2H", "quadrupole_coupling_size_MHz": 0.179, "highest_NQR_line_MHz": 0.145}, "H9": {"Vzz_1e21_V_per_m2": 2.79, "asymmetry": 0.04, "isotope": "2H", "quadrupole_coupling_size_MHz": 0.193, "highest_NQR_line_MHz": 0.147}, "H10": {"Vzz_1e21_V_per_m2": 2.71, "asymmetry": 0.1, "isotope": "2H", "quadrupole_coupling_size_MHz": 0.187, "highest_NQR_line_MHz": 0.145}, "O1": {"Vzz_1e21_V_per_m2": -12.5, "asymmetry": 0.53, "isotope": "17O", "quadrupole_coupling_size_MHz": 7.73, "highest_NQR_line_MHz": 2.21}, "O2": {"Vzz_1e21_V_per_m2": -12.4, "asymmetry": 0.47, "isotope": "17O", "quadrupole_coupling_size_MHz": 7.69, "highest_NQR_line_MHz": 2.22}, "O3": {"Vzz_1e21_V_per_m2": 16.1, "asymmetry": 0.44, "isotope": "17O", "quadrupole_coupling_size_MHz": 9.97, "highest_NQR_line_MHz": 2.89}, "N1": {"Vzz_1e21_V_per_m2": -7.36, "asymmetry": 0.5, "Vzz_axis": "at 55° to its shortest bond (to C)", "isotope": "14N", "quadrupole_coupling_size_MHz": 3.64, "highest_NQR_line_MHz": 3.19}, "N2": {"Vzz_1e21_V_per_m2": -5.06, "asymmetry": 0.67, "Vzz_axis": "at 89° to the line to its nearest atom, an H", "isotope": "14N", "quadrupole_coupling_size_MHz": 2.5, "highest_NQR_line_MHz": 2.29}, "N3": {"Vzz_1e21_V_per_m2": -6.04, "asymmetry": 0.58, "Vzz_axis": "at 89° to the line to its nearest atom, an H", "isotope": "14N", "quadrupole_coupling_size_MHz": 2.99, "highest_NQR_line_MHz": 2.67}, "F1": {"Vzz_1e21_V_per_m2": 27.3, "asymmetry": 0.05}, "F2": {"Vzz_1e21_V_per_m2": 27.0, "asymmetry": 0.04}, "F3": {"Vzz_1e21_V_per_m2": 27.0, "asymmetry": 0.05}}}, "ground_state": {"method": "r²SCAN+rVV10", "program": "dft", "energy_above_hull_meV_per_atom": 228, "magnetic_order": "none"}, "notes_on_the_results": {"notes": ["By Löwdin's projections, N1's p orbital along the axis of Vzz holds 1.59 electrons, and the two across it 1.21 each on average; N2's p orbital along the axis of Vzz holds 1.52 electrons, and the two across it 1.26 each on average; N3's p orbital along the axis of Vzz holds 1.61 electrons, and the two across it 1.30 each on average. These counts move charge from anions to cations, so they compare only between sites with like neighbours, and to about 0.03 electron. In our tests such counts followed large changes of a gradient, but not always those of about 10%.", "Where the asymmetry is near 1, Vzz's sign and axis say little.", "The remaining notes are on the crystal's structure and ground state.", "Its volume ends 6% smaller than in the measured structure from which it began. The calculation leaves out thermal and zero-point expansion."]}, "run_times": {"this_property": ["r²SCAN+rVV10 single point with electric field gradients (54 atoms, 84 k-points): 18 s on 16 vCPUs (AMD EPYC).", "r²SCAN+rVV10 single point (54 atoms, 84 k-points): 29 s on 16 vCPUs (AMD EPYC).", "Together these used 13 vCPU-minutes."]}}